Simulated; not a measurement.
{"formula": "YNbAsO", "space_group": "P4/nmm", "property": "orbital make-up of the electronic states", "method": {"name": "r²SCAN, with Löwdin's projections of the states", "program": "our DFT code", "known_error": "In our tests on 61 crystals, our DFT code and VASP agreed within 0.05 eV on a centre and 1 point on a share nine times in ten, but another choice of orbitals often changes a share by 10 to 60% of itself, and typically moves a centre by 0.1 eV, or by 0.3 for an early metal's d and 0.7 for a metal's p."}, "notes": ["Our DFT code projects the states on free atoms' orbitals, made orthogonal by Löwdin's method, and our own script averages over energy, so counts and shares are approximate.", "A shell's centre is the mean energy of the middle 80% of its filled states, over all its element's atoms, and its marks are the means around their 10% and 90% points. Its count includes its share of the bonds, so a formally empty shell has one too.", "What a shell has below the lowest energy that is counted, as in the 2s bands of N, O and F, is left out, so its count can be short.", "Energies are from the Fermi level, and states are counted down to −12 eV, or −17 for As 4s. A shell may have gaps between its marks, so its centre is a mean and needn't be a level. Weight in a distant band can pull a mark far out, and the centre too.", "Densities of states are of both spins, and are converged to about 5%, except beside narrow peaks and in dips. Those at the Fermi level are averaged over about 0.1 eV, so beside a steep edge they take in its tail.", "The rest of the states lies in shells that aren't named, such as most elements' outer s, or in no orbital, as between the atoms. Most metals' empty p shells aren't projected on, so their neighbours' counts and shares take in part of that weight.", "The d shell of Y is wide enough to take in part of the neighbours' states, so its weight in the filled states and at the Fermi level can be too high."], "caution": "The crystal's structure or ground state is in some doubt; see the notes after the results.", "structure": {"origin_choice": 2, "cell": {"a": 3.951, "c": 9.05}, "sites": [["Y", "2c", 0.25, 0.25, 0.3806], ["Nb", "2a", 0.75, 0.25, 0], ["As", "2c", 0.25, 0.25, 0.8025], ["O", "2b", 0.75, 0.25, 0.5]], "relaxed_in": "r²SCAN", "starting_structure": "a calculated one from the Open Quantum Materials Database"}, "values": {"filled_shells": {"Y 4d": {"electrons_per_atom": 1.4, "centre_eV": -4.12, "lower_mark_eV": -6.8, "upper_mark_eV": -1.7}, "Nb 4d": {"electrons_per_atom": 4.3, "centre_eV": -1.95, "lower_mark_eV": -5.4, "upper_mark_eV": -0.3}, "As 4s": {"electrons_per_atom": 1.6, "centre_eV": -10.94, "lower_mark_eV": -11.3, "upper_mark_eV": -7.6}, "As 4p": {"electrons_per_atom": 3.7, "centre_eV": -2.88, "lower_mark_eV": -4.6, "upper_mark_eV": -1.0}, "O 2p": {"electrons_per_atom": 4.9, "centre_eV": -3.98, "lower_mark_eV": -5.1, "upper_mark_eV": -2.7}}, "states_at_the_fermi_level_per_eV_per_atom": 0.4, "mean_states_per_eV_per_atom_in_ranges_from_the_fermi_level": {"−1.5 to 0 eV": 0.5, "−0.3 to 0 eV": 0.59, "0 to 0.3 eV": 0.26, "0 to 1.5 eV": 0.12}, "shares_at_the_fermi_level_percent": {"Nb 4d": 70, "As 4p": 19, "Y 4d": 4, "O 2p": 3, "As 4s": 1, "the rest": 3}, "states_at_the_fermi_level_per_eV_per_atom_of_its_element": {"Y 4d": 0.06, "Nb 4d": 1.14, "As 4s": 0.021, "As 4p": 0.3, "O 2p": 0.042}}, "ground_state": {"method": "r²SCAN", "program": "our DFT code", "energy_above_hull_meV_per_atom": 93, "magnetic_order": "antiferromagnetic", "kind_of_order_is_decided_in_this_method": false}, "notes_on_the_results": {"notes": ["Within 1.5 eV of the Fermi level the density of states, per eV and atom and averaged over about 0.1 eV, is highest (0.69) at −0.20 eV. It stays above half of that from −1.43 to +0.08 eV. Within 1.5 eV of the Fermi level it is lowest (0.064) at +0.90 eV.", "The remaining notes are on the crystal's structure and ground state.", "The magnetic order is undecided, since the lowest states are too close to rank with confidence. Only some starts reach its moments, and DFT often gives such a metal moments that the real one lacks, so this one's may not be real."]}, "run_times": {"this_property": ["Our DFT code, r²SCAN single point with density of states (16 atoms, 243 k-points, 1,156-point k-mesh for the density of states, spin-polarised): 58 s on 16 vCPUs (AMD EPYC)."]}}